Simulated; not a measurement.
{"formula": "CuP", "space_group": "Cmcm", "property": "plasma frequency and Fermi velocity", "method": {"name": "r²SCAN", "program": "The DFT code and BoltzTraP2 26.3.1", "known_error": "In our tests on 28 metals, its plasma frequencies missed the measured ones by 13% in the median and were mostly too high, most of all in the magnets Fe and FeSn, at 1.7 and 2.6 times the measured."}, "notes": ["BoltzTraP2 interpolated the bands from 558 irreducible k-points. The sums over the Fermi surface are at 300 K, without spin–orbit coupling. The plasma frequency is Drude's, unscreened. All electrons are taken to have one mean free path λ, which isn't calculated. Correlations that make electrons heavier are left out."], "values": {"plasma_frequency_eV": 5.95, "rms_fermi_velocity_1e5_m_per_s": 8.3, "resistivity_times_mean_free_path_1e-16_ohm_m2": 12.2, "lowest_plasma_frequency_eV": 5.41, "highest_plasma_frequency_eV": 6.59, "resistivity_times_mean_free_path_along_best_axis_1e-16_ohm_m2": 10.6, "resistivity_times_mean_free_path_along_worst_axis_1e-16_ohm_m2": 13.3}, "structure": {"cell": {"a": 3.842, "b": 9.456, "c": 3.237}, "sites": [["Cu", "4c", 0, 0.2052, 0.25], ["P", "4c", 0, 0.5812, 0.25]], "relaxed_in": "r²SCAN", "starting_structure": "a calculated one from the Alexandria database"}, "ground_state": {"method": "r²SCAN", "program": "dft", "energy_above_hull_meV_per_atom": 116, "magnetic_order": "none"}, "notes_on_the_results": {"notes": ["The plasma frequency is 6.59 eV along b, 5.77 along c and 5.41 along a, with a root mean square of 5.95. On their own k-mesh, these sums have 0.29 states per eV and atom at the Fermi level.", "The resistivity times λ is 10.6 × 10⁻¹⁶ Ω m² along b, 12.9 along a and 13.3 along c, with a harmonic mean of 12.2."]}, "run_times": {"this_property": ["r²SCAN single point with band energies, 3 runs (4 atoms, 720 k-points): from 7 s (bands at 216 k-points) to 9 s (bands at 320 k-points) on 4 vCPUs (AMD EPYC), summing to 25 s.", "BoltzTraP2, band interpolation and Boltzmann transport, 2 runs (4 atoms, 4 bands): 7 s (216 irreducible k-points) and 7 s (558 irreducible k-points) on 4 vCPUs (AMD EPYC).", "Together these used 2.6 vCPU-minutes."]}}